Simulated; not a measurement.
{"material": "amorphous Y₀.₇La₀.₃O₁.₅ on 4H-SiC", "family": "amorphous insulators on GaN and silicon carbide", "design": {"channel": "4H-SiC", "host": "Y", "guest": "La", "share": 0.3, "nitrogen": 0}, "what": "one periodic stack of partly crystallised Y₀.₇La₀.₃O₁.₅ and 4H-SiC(0001), with two interfaces", "formula": "La11Y25C120H24O66Si120", "method": "Quenched from the melt with the learned potential PET-MAD, and partly relaxed in r²SCAN with the channel's inner planes held. The barriers use this stack's line-up, HSE06 edges for the channel, and dielectric-dependent PBE0 edges for the vibrating glass. The channel is two mirrored halves, whose backs are capped with hydrogen and face each other across a gap.", "check_against_measurements": {"summary": "Barriers for holes were compared with 18 photoemission values from three groups, mostly of simple oxides on GaN. A change of insulator within one group's values was 0.63 eV off, against 1.03 eV for predicting no change, but among the metal oxides alone it was hardly better than predicting no change. Barriers for electrons failed the same check (1.6 eV off, no better than no change), and oxynitrides, the interface's own dipole and the other properties are unchecked.", "properties": {"barrier for holes": {"bar": "missed, with an error in a change of 0.63 eV, where 0.5 was allowed and predicting no change gives 1.03", "least_change_taken_as_resolved": "0.65 eV"}}, "failed": {"barrier for electrons": "an error in a change of 1.63 eV, against a bar of 0.50 and 1.60 for predicting no change"}}, "known_limit": "Against 12 measured cases on GaN and SiC, ten of this method's conduction edges were within about 0.8 eV, as often high as low. MgO's was about 3 eV too low, and that of an oxide of Al and Ti 1.5 eV too high. So a change in the barrier for electrons between insulators was no better than predicting none.", "caveats": ["By our own rule, a cell is partly crystallised if its cations' strongest Bragg peak is over half a perfect crystal's. Glassy ones have 0.15 to 0.4 of it, and some lie between.", "The hybrid's gaps of these glasses can miss those of real films by about 2 eV either way. Silica's is 9.9 eV against a measured 8.9 (Afanas'ev and Stesmans, 2000), and MgO's barriers on GaN are 2.3 eV for holes and 0.1 for electrons, against a measured 1.2 and 2.8 (Supardan and colleagues, 2019)."], "caution": "Some of these results are doubtful; see the notes after them.", "quench_ps": 13.8, "partly_crystallised": true, "strongest_bragg_peak_of_the_cations": 0.525, "barriers_ev": {"electrons": 0.518, "holes": 1.767}, "r2scan_gap_at_one_k_point_ev": 1.832, "largest_force_left_ev_angstrom": 0.185, "structure_from_learned_potential": {"lattice_angstrom": [[9.228, 5.328, 0.0], [-9.228, 5.328, 0.0], [0.0, 0.0, 45.465]], "sites_fractional": [["Si", 0.9986, 0.4993, 0.6033], ["Si", 0.1638, 0.8278, 0.6039], ["Si", 0.0009, 0.999, 0.6035], ["Si", 0.1655, 0.3355, 0.6039], ["Si", 0.336, 0.6704, 0.6046], ["Si", 0.3304, 0.169, 0.6032], ["Si", 0.4961, 0.502, 0.6015], ["Si", 0.6665, 0.8393, 0.6038], ["Si", 0.4982, 0.0048, 0.6051], ["Si", 0.6641, 0.3416, 0.6035], ["Si", 0.8364, 0.6686, 0.5975], ["Si", 0.8358, 0.1701, 0.6029], ["C", 0.167, 0.6653, 0.5895], ["C", 0.3301, 0.0, 0.5902], ["C", 0.1645, 0.1677, 0.5892], ["C", 0.3315, 0.5032, 0.5888], ["C", 0.5004, 0.8379, 0.5899], ["C", 0.497, 0.3351, 0.5886], ["C", 0.6668, 0.6704, 0.5891], ["C", 0.834, 0.0011, 0.5894], ["C", 0.6659, 0.1715, 0.5904], ["C", 0.8338, 0.5004, 0.588], ["C", 0.003, 0.8354, 0.5881], ["C", 0.0003, 0.3355, 0.5887], ["Si", 0.1671, 0.6663, 0.5479], ["Si", 0.3328, 0.9998, 0.5482], ["Si", 0.1661, 0.1669, 0.5478], ["Si", 0.3323, 0.5005, 0.5476], ["Si", 0.4999, 0.8344, 0.5481], ["Si", 0.499, 0.333, 0.5474], ["Si", 0.6667, 0.6676, 0.5471], ["Si", 0.8334, 0.0003, 0.5478], ["Si", 0.6662, 0.1673, 0.5483], ["Si", 0.8336, 0.4996, 0.5468], ["Si", 0.0011, 0.834, 0.5468], ["Si", 0.0004, 0.3338, 0.5476], ["C", 0.1667, 0.5, 0.5336], ["C", 0.3333, 0.8333, 0.5336], ["C", 0.1667, 1.0, 0.5336], ["C", 0.3333, 0.3333, 0.5336], ["C", 0.5, 0.6667, 0.5336], ["C", 0.5, 0.1667, 0.5336], ["C", 0.6667, 0.5, 0.5336], ["C", 0.8333, 0.8333, 0.5336], ["C", 0.6667, 1.0, 0.5336], ["C", 0.8333, 0.3333, 0.5336], ["C", 0.0, 0.6667, 0.5336], ["C", 0.0, 0.1667, 0.5336], ["Si", 0.1667, 0.5, 0.492], ["Si", 0.3333, 0.8333, 0.492], ["Si", 0.1667, 1.0, 0.492], ["Si", 0.3333, 0.3333, 0.492], ["Si", 0.5, 0.6667, 0.492], ["Si", 0.5, 0.1667, 0.492], ["Si", 0.6667, 0.5, 0.492], ["Si", 0.8333, 0.8333, 0.492], ["Si", 0.6667, 1.0, 0.492], ["Si", 0.8333, 0.3333, 0.492], ["Si", 0.0, 0.6667, 0.492], ["Si", 0.0, 0.1667, 0.492], ["C", 0.1667, 0.6667, 0.4781], ["C", 0.3333, 0.0, 0.4781], ["C", 0.1667, 0.1667, 0.4781], ["C", 0.3333, 0.5, 0.4781], ["C", 0.5, 0.8333, 0.4781], ["C", 0.5, 0.3333, 0.4781], ["C", 0.6667, 0.6667, 0.4781], ["C", 0.8333, 0.0, 0.4781], ["C", 0.6667, 0.1667, 0.4781], ["C", 0.8333, 0.5, 0.4781], ["C", 0.0, 0.8333, 0.4781], ["C", 0.0, 0.3333, 0.4781], ["Si", 0.1667, 0.6667, 0.4366], ["Si", 0.3333, 0.0, 0.4366], ["Si", 0.1667, 0.1667, 0.4366], ["Si", 0.3333, 0.5, 0.4366], ["Si", 0.5, 0.8333, 0.4366], ["Si", 0.5, 0.3333, 0.4366], ["Si", 0.6667, 0.6667, 0.4366], ["Si", 0.8333, 0.0, 0.4366], ["Si", 0.6667, 0.1667, 0.4366], ["Si", 0.8333, 0.5, 0.4366], ["Si", 0.0, 0.8333, 0.4366], ["Si", 0.0, 0.3333, 0.4366], ["C", 1.0, 0.5, 0.4229], ["C", 0.1667, 0.8333, 0.4229], ["C", 0.0, 0.0, 0.4229], ["C", 0.1667, 0.3333, 0.4229], ["C", 0.3333, 0.6667, 0.4229], ["C", 0.3333, 0.1667, 0.4229], ["C", 0.5, 0.5, 0.4229], ["C", 0.6667, 0.8333, 0.4229], ["C", 0.5, 1.0, 0.4229], ["C", 0.6667, 0.3333, 0.4229], ["C", 0.8333, 0.6667, 0.4229], ["C", 0.8333, 0.1667, 0.4229], ["Si", 1.0, 0.5, 0.3812], ["Si", 0.1667, 0.8333, 0.3812], ["Si", 0.0, 0.0, 0.3812], ["Si", 0.1667, 0.3333, 0.3812], ["Si", 0.3333, 0.6667, 0.3812], ["Si", 0.3333, 0.1667, 0.3812], ["Si", 0.5, 0.5, 0.3812], ["Si", 0.6667, 0.8333, 0.3812], ["Si", 0.5, 1.0, 0.3812], ["Si", 0.6667, 0.3333, 0.3812], ["Si", 0.8333, 0.6667, 0.3812], ["Si", 0.8333, 0.1667, 0.3812], ["C", 0.1667, 0.6667, 0.3674], ["C", 0.3333, 0.0, 0.3674], ["C", 0.1667, 0.1667, 0.3674], ["C", 0.3333, 0.5, 0.3674], ["C", 0.5, 0.8333, 0.3674], ["C", 0.5, 0.3333, 0.3674], ["C", 0.6667, 0.6667, 0.3674], ["C", 0.8333, 0.0, 0.3674], ["C", 0.6667, 0.1667, 0.3674], ["C", 0.8333, 0.5, 0.3674], ["C", 0.0, 0.8333, 0.3674], ["C", 0.0, 0.3333, 0.3674], ["H", 0.1667, 0.6667, 0.3438], ["H", 0.3333, 0.0, 0.3438], ["H", 0.1667, 0.1667, 0.3438], ["H", 0.3333, 0.5, 0.3438], ["H", 0.5, 0.8333, 0.3438], ["H", 0.5, 0.3333, 0.3438], ["H", 0.6667, 0.6667, 0.3438], ["H", 0.8333, 0.0, 0.3438], ["H", 0.6667, 0.1667, 0.3438], ["H", 0.8333, 0.5, 0.3438], ["H", 0.0, 0.8333, 0.3438], ["H", 0.0, 0.3333, 0.3438], ["Si", 0.9993, 0.4999, 0.0036], ["Si", 0.1678, 0.8379, 0.0012], ["Si", 0.0027, 0.0024, 0.9975], ["Si", 0.1711, 0.3355, 0.9993], ["Si", 0.3261, 0.6633, 0.0005], ["Si", 0.3364, 0.1718, 0.0003], ["Si", 0.5022, 0.5102, 0.0011], ["Si", 0.6694, 0.8353, 0.9993], ["Si", 0.4972, 0.9945, 0.9987], ["Si", 0.6633, 0.3322, 0.9972], ["Si", 0.8366, 0.6663, 0.9993], ["Si", 0.8328, 0.1676, 0.9981], ["C", 0.1644, 0.6687, 0.015], ["C", 0.336, 0.0031, 0.014], ["C", 0.167, 0.1669, 0.0135], ["C", 0.3323, 0.5017, 0.0147], ["C", 0.4984, 0.8299, 0.0134], ["C", 0.5027, 0.3395, 0.0134], ["C", 0.6724, 0.6714, 0.0142], ["C", 0.8359, 0.003, 0.0127], ["C", 0.6647, 0.1659, 0.0123], ["C", 0.83, 0.4969, 0.0135], ["C", 0.9999, 0.8356, 0.0136], ["C", 0.001, 0.3327, 0.0133], ["Si", 0.1663, 0.667, 0.0562], ["Si", 0.3342, 0.0009, 0.0553], ["Si", 0.1663, 0.1663, 0.0549], ["Si", 0.3332, 0.5001, 0.0556], ["Si", 0.5, 0.8328, 0.055], ["Si", 0.5008, 0.3344, 0.055], ["Si", 0.668, 0.6679, 0.0553], ["Si", 0.834, 0.0005, 0.0546], ["Si", 0.666, 0.1664, 0.0544], ["Si", 0.8321, 0.499, 0.0554], ["Si", 0.9997, 0.8343, 0.055], ["Si", 1.0, 0.3327, 0.0553], ["C", 0.1667, 0.5, 0.0691], ["C", 0.3333, 0.8333, 0.0691], ["C", 0.1667, 1.0, 0.0691], ["C", 0.3333, 0.3333, 0.0691], ["C", 0.5, 0.6667, 0.0691], ["C", 0.5, 0.1667, 0.0691], ["C", 0.6667, 0.5, 0.0691], ["C", 0.8333, 0.8333, 0.0691], ["C", 0.6667, 1.0, 0.0691], ["C", 0.8333, 0.3333, 0.0691], ["C", 0.0, 0.6667, 0.0691], ["C", 0.0, 0.1667, 0.0691], ["Si", 0.1667, 0.5, 0.1108], ["Si", 0.3333, 0.8333, 0.1108], ["Si", 0.1667, 1.0, 0.1108], ["Si", 0.3333, 0.3333, 0.1108], ["Si", 0.5, 0.6667, 0.1108], ["Si", 0.5, 0.1667, 0.1108], ["Si", 0.6667, 0.5, 0.1108], ["Si", 0.8333, 0.8333, 0.1108], ["Si", 0.6667, 1.0, 0.1108], ["Si", 0.8333, 0.3333, 0.1108], ["Si", 0.0, 0.6667, 0.1108], ["Si", 0.0, 0.1667, 0.1108], ["C", 0.1667, 0.6667, 0.1246], ["C", 0.3333, 0.0, 0.1246], ["C", 0.1667, 0.1667, 0.1246], ["C", 0.3333, 0.5, 0.1246], ["C", 0.5, 0.8333, 0.1246], ["C", 0.5, 0.3333, 0.1246], ["C", 0.6667, 0.6667, 0.1246], ["C", 0.8333, 0.0, 0.1246], ["C", 0.6667, 0.1667, 0.1246], ["C", 0.8333, 0.5, 0.1246], ["C", 0.0, 0.8333, 0.1246], ["C", 0.0, 0.3333, 0.1246], ["Si", 0.1667, 0.6667, 0.1662], ["Si", 0.3333, 0.0, 0.1662], ["Si", 0.1667, 0.1667, 0.1662], ["Si", 0.3333, 0.5, 0.1662], ["Si", 0.5, 0.8333, 0.1662], ["Si", 0.5, 0.3333, 0.1662], ["Si", 0.6667, 0.6667, 0.1662], ["Si", 0.8333, 0.0, 0.1662], ["Si", 0.6667, 0.1667, 0.1662], ["Si", 0.8333, 0.5, 0.1662], ["Si", 0.0, 0.8333, 0.1662], ["Si", 0.0, 0.3333, 0.1662], ["C", 1.0, 0.5, 0.1799], ["C", 0.1667, 0.8333, 0.1799], ["C", 0.0, 0.0, 0.1799], ["C", 0.1667, 0.3333, 0.1799], ["C", 0.3333, 0.6667, 0.1799], ["C", 0.3333, 0.1667, 0.1799], ["C", 0.5, 0.5, 0.1799], ["C", 0.6667, 0.8333, 0.1799], ["C", 0.5, 1.0, 0.1799], ["C", 0.6667, 0.3333, 0.1799], ["C", 0.8333, 0.6667, 0.1799], ["C", 0.8333, 0.1667, 0.1799], ["Si", 1.0, 0.5, 0.2215], ["Si", 0.1667, 0.8333, 0.2215], ["Si", 0.0, 0.0, 0.2215], ["Si", 0.1667, 0.3333, 0.2215], ["Si", 0.3333, 0.6667, 0.2215], ["Si", 0.3333, 0.1667, 0.2215], ["Si", 0.5, 0.5, 0.2215], ["Si", 0.6667, 0.8333, 0.2215], ["Si", 0.5, 1.0, 0.2215], ["Si", 0.6667, 0.3333, 0.2215], ["Si", 0.8333, 0.6667, 0.2215], ["Si", 0.8333, 0.1667, 0.2215], ["C", 0.1667, 0.6667, 0.2354], ["C", 0.3333, 0.0, 0.2354], ["C", 0.1667, 0.1667, 0.2354], ["C", 0.3333, 0.5, 0.2354], ["C", 0.5, 0.8333, 0.2354], ["C", 0.5, 0.3333, 0.2354], ["C", 0.6667, 0.6667, 0.2354], ["C", 0.8333, 0.0, 0.2354], ["C", 0.6667, 0.1667, 0.2354], ["C", 0.8333, 0.5, 0.2354], ["C", 0.0, 0.8333, 0.2354], ["C", 0.0, 0.3333, 0.2354], ["H", 0.1667, 0.6667, 0.2589], ["H", 0.3333, 0.0, 0.2589], ["H", 0.1667, 0.1667, 0.2589], ["H", 0.3333, 0.5, 0.2589], ["H", 0.5, 0.8333, 0.2589], ["H", 0.5, 0.3333, 0.2589], ["H", 0.6667, 0.6667, 0.2589], ["H", 0.8333, 0.0, 0.2589], ["H", 0.6667, 0.1667, 0.2589], ["H", 0.8333, 0.5, 0.2589], ["H", 0.0, 0.8333, 0.2589], ["H", 0.0, 0.3333, 0.2589], ["Y", 0.1629, 0.6219, 0.6716], ["O", 0.3679, 0.3789, 0.7489], ["Y", 0.3559, 0.4197, 0.7981], ["O", 0.4191, 0.7433, 0.8486], ["O", 0.7335, 0.5844, 0.7472], ["O", 0.0775, 0.5783, 0.8536], ["La", 0.8614, 0.4459, 0.8771], ["O", 0.2977, 0.6557, 0.9652], ["O", 0.4989, 0.5144, 0.637], ["O", 0.3076, 0.6022, 0.7103], ["Y", 0.5165, 0.876, 0.6746], ["Y", 0.9116, 0.8376, 0.7347], ["O", 0.1092, 0.3013, 0.7832], ["O", 0.8348, 0.1735, 0.9623], ["La", 0.8264, 0.7998, 0.9292], ["La", 0.934, 0.076, 0.6771], ["O", 0.6346, 0.3425, 0.8543], ["O", 0.7373, 0.883, 0.8349], ["O", 0.7116, 0.0743, 0.6886], ["Y", 0.5914, 0.6745, 0.8585], ["O", 0.8662, 0.2762, 0.8378], ["Y", 0.9869, 0.8556, 0.8654], ["O", 0.845, 0.6579, 0.9639], ["Y", 0.7042, 0.0876, 0.7366], ["O", 0.5516, 0.5021, 0.6942], ["O", 0.3292, 0.1763, 0.6392], ["La", 0.5415, 0.6707, 0.7365], ["O", 0.0072, 0.0017, 0.9612], ["O", 0.3437, 0.8898, 0.7849], ["O", 0.6547, 0.3281, 0.9611], ["Y", 0.7797, 0.6551, 0.7974], ["O", 0.1543, 0.2724, 0.6989], ["O", 0.7752, 0.6738, 0.8809], ["O", 0.4601, 0.1307, 0.9046], ["O", 0.0836, 0.0016, 0.7696], ["O", 0.5694, 0.039, 0.8396], ["O", 0.2804, 0.4129, 0.8447], ["Y", 0.1456, 0.4104, 0.7336], ["O", 0.6012, 0.9435, 0.9015], ["O", 0.9868, 0.4946, 0.6391], ["Y", 0.7715, 0.0629, 0.8659], ["O", 0.751, 0.8125, 0.6994], ["O", 0.1488, 0.8073, 0.6394], ["O", 0.466, 0.5928, 0.9024], ["O", 0.7109, 0.0846, 0.7852], ["O", 0.0025, 0.98, 0.6388], ["Y", 0.644, 0.1433, 0.9324], ["O", 0.8329, 0.4634, 0.7926], ["O", 0.1099, 0.5554, 0.7616], ["O", 0.0723, 0.978, 0.7006], ["O", 0.4925, 0.0088, 0.641], ["Y", 0.2138, 0.9698, 0.8046], ["O", 0.0477, 0.7412, 0.7347], ["La", 0.3843, 0.2534, 0.8596], ["Y", 0.527, 0.8596, 0.8052], ["O", 0.2984, 0.842, 0.6918], ["O", 0.178, 0.3388, 0.9641], ["O", 0.1705, 0.3382, 0.6393], ["La", 0.2282, 0.0141, 0.9279], ["Y", 0.3435, 0.3525, 0.6688], ["Y", 0.1109, 0.6514, 0.9373], ["La", 0.7878, 0.3062, 0.671], ["O", 0.7612, 0.8308, 0.7715], ["La", 0.0278, 0.2304, 0.9254], ["Y", 0.2749, 0.7723, 0.7415], ["Y", 0.9023, 0.5145, 0.7436], ["O", 0.0367, 0.7855, 0.9099], ["O", 0.6653, 0.8356, 0.6401], ["O", 0.2561, 0.2369, 0.9069], ["O", 0.7091, 0.2957, 0.7271], ["Y", 0.2516, 0.5577, 0.8766], ["O", 0.237, 0.9896, 0.8562], ["O", 0.6699, 0.3745, 0.6385], ["O", 0.1723, 0.8409, 0.9658], ["O", 0.0751, 0.4657, 0.9104], ["O", 0.5188, 0.8766, 0.7299], ["O", 0.3729, 0.1873, 0.7027], ["O", 0.4922, 0.9762, 0.963], ["Y", 0.4098, 0.9282, 0.8738], ["O", 0.9838, 0.8073, 0.819], ["O", 0.8164, 0.2332, 0.8998], ["O", 0.8476, 0.1747, 0.6382], ["La", 0.0583, 0.4701, 0.8096], ["O", 0.9237, 0.1064, 0.7379], ["Y", 0.1939, 0.1508, 0.7332], ["Y", 0.9149, 0.063, 0.7862], ["La", 0.4692, 0.3841, 0.9313], ["O", 0.6729, 0.8362, 0.9634], ["O", 0.373, 0.2105, 0.8085], ["Y", 0.548, 0.3644, 0.7281], ["O", 0.5037, 0.5382, 0.966], ["O", 0.3436, 0.6799, 0.6407], ["O", 0.5768, 0.5496, 0.8195], ["O", 0.9944, 0.4529, 0.7033], ["O", 0.2972, 0.7584, 0.9079], ["O", 0.9314, 0.0049, 0.8908], ["La", 0.7173, 0.6621, 0.661], ["Y", 0.2417, 0.9902, 0.671], ["O", 0.414, 0.645, 0.7797], ["Y", 0.669, 0.2445, 0.815], ["Y", 0.4773, 0.762, 0.9342], ["O", 0.3439, 0.1818, 0.9647]]}, "structure_after_r2scan": {"lattice_angstrom": [[9.228, 5.328, 0.0], [-9.228, 5.328, 0.0], [0.0, 0.0, 45.465]], "sites_fractional": [["Si", 0.0002, 0.499, 0.6042], ["Si", 0.164, 0.8263, 0.6043], ["Si", 0.9973, 0.9965, 0.6029], ["Si", 0.1661, 0.3319, 0.6045], ["Si", 0.3337, 0.6675, 0.6055], ["Si", 0.3302, 0.1663, 0.6029], ["Si", 0.4968, 0.5001, 0.6016], ["Si", 0.6666, 0.8374, 0.6036], ["Si", 0.4989, 0.0025, 0.6054], ["Si", 0.6627, 0.3383, 0.6033], ["Si", 0.8355, 0.6669, 0.5921], ["Si", 0.8365, 0.1687, 0.6026], ["C", 0.1665, 0.6641, 0.5899], ["C", 0.3306, 0.9979, 0.5904], ["C", 0.1637, 0.1646, 0.5892], ["C", 0.3316, 0.5013, 0.5895], ["C", 0.4994, 0.8351, 0.5904], ["C", 0.4967, 0.3333, 0.5885], ["C", 0.6674, 0.6687, 0.5888], ["C", 0.8325, 0.9997, 0.5888], ["C", 0.6661, 0.1697, 0.5905], ["C", 0.8338, 0.4988, 0.5884], ["C", 0.0026, 0.8333, 0.5881], ["C", 0.0017, 0.3353, 0.5892], ["Si", 0.1674, 0.6659, 0.5482], ["Si", 0.333, 0.9991, 0.5484], ["Si", 0.1658, 0.1667, 0.5479], ["Si", 0.3318, 0.4997, 0.548], ["Si", 0.4996, 0.8342, 0.5484], ["Si", 0.4985, 0.3323, 0.5474], ["Si", 0.666, 0.6673, 0.5463], ["Si", 0.833, 0.0005, 0.5476], ["Si", 0.6657, 0.1667, 0.5484], ["Si", 0.8338, 0.4986, 0.5463], ["Si", 0.0018, 0.8344, 0.5462], ["Si", 0.0013, 0.3341, 0.5479], ["C", 0.1667, 0.5, 0.5336], ["C", 0.3333, 0.8333, 0.5336], ["C", 0.1667, 1.0, 0.5336], ["C", 0.3333, 0.3333, 0.5336], ["C", 0.5, 0.6667, 0.5336], ["C", 0.5, 0.1667, 0.5336], ["C", 0.6667, 0.5, 0.5336], ["C", 0.8333, 0.8333, 0.5336], ["C", 0.6667, 1.0, 0.5336], ["C", 0.8333, 0.3333, 0.5336], ["C", 0.0, 0.6667, 0.5336], ["C", 0.0, 0.1667, 0.5336], ["Si", 0.1667, 0.5, 0.492], ["Si", 0.3333, 0.8333, 0.492], ["Si", 0.1667, 1.0, 0.492], ["Si", 0.3333, 0.3333, 0.492], ["Si", 0.5, 0.6667, 0.492], ["Si", 0.5, 0.1667, 0.492], ["Si", 0.6667, 0.5, 0.492], ["Si", 0.8333, 0.8333, 0.492], ["Si", 0.6667, 1.0, 0.492], ["Si", 0.8333, 0.3333, 0.492], ["Si", 0.0, 0.6667, 0.492], ["Si", 0.0, 0.1667, 0.492], ["C", 0.1667, 0.6667, 0.4781], ["C", 0.3333, 0.0, 0.4781], ["C", 0.1667, 0.1667, 0.4781], ["C", 0.3333, 0.5, 0.4781], ["C", 0.5, 0.8333, 0.4781], ["C", 0.5, 0.3333, 0.4781], ["C", 0.6667, 0.6667, 0.4781], ["C", 0.8333, 0.0, 0.4781], ["C", 0.6667, 0.1667, 0.4781], ["C", 0.8333, 0.5, 0.4781], ["C", 0.0, 0.8333, 0.4781], ["C", 0.0, 0.3333, 0.4781], ["Si", 0.1667, 0.6667, 0.4366], ["Si", 0.3333, 0.0, 0.4366], ["Si", 0.1667, 0.1667, 0.4366], ["Si", 0.3333, 0.5, 0.4366], ["Si", 0.5, 0.8333, 0.4366], ["Si", 0.5, 0.3333, 0.4366], ["Si", 0.6667, 0.6667, 0.4366], ["Si", 0.8333, 0.0, 0.4366], ["Si", 0.6667, 0.1667, 0.4366], ["Si", 0.8333, 0.5, 0.4366], ["Si", 0.0, 0.8333, 0.4366], ["Si", 0.0, 0.3333, 0.4366], ["C", 1.0, 0.5, 0.4229], ["C", 0.1667, 0.8333, 0.4229], ["C", 0.0, 0.0, 0.4229], ["C", 0.1667, 0.3333, 0.4229], ["C", 0.3333, 0.6667, 0.4229], ["C", 0.3333, 0.1667, 0.4229], ["C", 0.5, 0.5, 0.4229], ["C", 0.6667, 0.8333, 0.4229], ["C", 0.5, 1.0, 0.4229], ["C", 0.6667, 0.3333, 0.4229], ["C", 0.8333, 0.6667, 0.4229], ["C", 0.8333, 0.1667, 0.4229], ["Si", 1.0, 0.5, 0.3812], ["Si", 0.1667, 0.8333, 0.3812], ["Si", 0.0, 0.0, 0.3812], ["Si", 0.1667, 0.3333, 0.3812], ["Si", 0.3333, 0.6667, 0.3812], ["Si", 0.3333, 0.1667, 0.3812], ["Si", 0.5, 0.5, 0.3812], ["Si", 0.6667, 0.8333, 0.3812], ["Si", 0.5, 1.0, 0.3812], ["Si", 0.6667, 0.3333, 0.3812], ["Si", 0.8333, 0.6667, 0.3812], ["Si", 0.8333, 0.1667, 0.3812], ["C", 0.1667, 0.6667, 0.3674], ["C", 0.3333, 0.0, 0.3674], ["C", 0.1667, 0.1667, 0.3674], ["C", 0.3333, 0.5, 0.3674], ["C", 0.5, 0.8333, 0.3674], ["C", 0.5, 0.3333, 0.3674], ["C", 0.6667, 0.6667, 0.3674], ["C", 0.8333, 0.0, 0.3674], ["C", 0.6667, 0.1667, 0.3674], ["C", 0.8333, 0.5, 0.3674], ["C", 0.0, 0.8333, 0.3674], ["C", 0.0, 0.3333, 0.3674], ["H", 0.1667, 0.6667, 0.3438], ["H", 0.3333, 0.0, 0.3438], ["H", 0.1667, 0.1667, 0.3438], ["H", 0.3333, 0.5, 0.3438], ["H", 0.5, 0.8333, 0.3438], ["H", 0.5, 0.3333, 0.3438], ["H", 0.6667, 0.6667, 0.3438], ["H", 0.8333, 0.0, 0.3438], ["H", 0.6667, 0.1667, 0.3438], ["H", 0.8333, 0.5, 0.3438], ["H", 0.0, 0.8333, 0.3438], ["H", 0.0, 0.3333, 0.3438], ["Si", 0.9985, 0.4976, 0.0087], ["Si", 0.1675, 0.8377, 0.0004], ["Si", 0.0021, 0.001, 0.9973], ["Si", 0.1721, 0.3344, 0.9994], ["Si", 0.3278, 0.6618, 0.0003], ["Si", 0.3356, 0.1698, 0.0001], ["Si", 0.5021, 0.5087, 0.001], ["Si", 0.6712, 0.8339, 0.9992], ["Si", 0.4978, 0.9931, 0.9986], ["Si", 0.6617, 0.3293, 0.9973], ["Si", 0.8368, 0.6658, 0.9992], ["Si", 0.8312, 0.1658, 0.9983], ["C", 0.1646, 0.6678, 0.0146], ["C", 0.3359, 0.0013, 0.0136], ["C", 0.1667, 0.1657, 0.0134], ["C", 0.3323, 0.5004, 0.0148], ["C", 0.4992, 0.8286, 0.0132], ["C", 0.502, 0.3378, 0.0132], ["C", 0.6726, 0.6696, 0.0141], ["C", 0.836, 0.0023, 0.0126], ["C", 0.6643, 0.1646, 0.0124], ["C", 0.8298, 0.4955, 0.0133], ["C", 0.0001, 0.8345, 0.0133], ["C", 0.0008, 0.3312, 0.0134], ["Si", 0.1668, 0.6675, 0.0565], ["Si", 0.334, 0.0008, 0.055], ["Si", 0.1665, 0.166, 0.0548], ["Si", 0.3335, 0.4999, 0.0556], ["Si", 0.5004, 0.8323, 0.0548], ["Si", 0.5003, 0.3338, 0.0548], ["Si", 0.6682, 0.6679, 0.0552], ["Si", 0.8337, 0.0001, 0.0545], ["Si", 0.6654, 0.1656, 0.0544], ["Si", 0.8315, 0.4988, 0.0559], ["Si", 0.9997, 0.8346, 0.0548], ["Si", 1.0, 0.3319, 0.0559], ["C", 0.1667, 0.5, 0.0691], ["C", 0.3333, 0.8333, 0.0691], ["C", 0.1667, 1.0, 0.0691], ["C", 0.3333, 0.3333, 0.0691], ["C", 0.5, 0.6667, 0.0691], ["C", 0.5, 0.1667, 0.0691], ["C", 0.6667, 0.5, 0.0691], ["C", 0.8333, 0.8333, 0.0691], ["C", 0.6667, 1.0, 0.0691], ["C", 0.8333, 0.3333, 0.0691], ["C", 0.0, 0.6667, 0.0691], ["C", 0.0, 0.1667, 0.0691], ["Si", 0.1667, 0.5, 0.1108], ["Si", 0.3333, 0.8333, 0.1108], ["Si", 0.1667, 1.0, 0.1108], ["Si", 0.3333, 0.3333, 0.1108], ["Si", 0.5, 0.6667, 0.1108], ["Si", 0.5, 0.1667, 0.1108], ["Si", 0.6667, 0.5, 0.1108], ["Si", 0.8333, 0.8333, 0.1108], ["Si", 0.6667, 1.0, 0.1108], ["Si", 0.8333, 0.3333, 0.1108], ["Si", 0.0, 0.6667, 0.1108], ["Si", 0.0, 0.1667, 0.1108], ["C", 0.1667, 0.6667, 0.1246], ["C", 0.3333, 0.0, 0.1246], ["C", 0.1667, 0.1667, 0.1246], ["C", 0.3333, 0.5, 0.1246], ["C", 0.5, 0.8333, 0.1246], ["C", 0.5, 0.3333, 0.1246], ["C", 0.6667, 0.6667, 0.1246], ["C", 0.8333, 0.0, 0.1246], ["C", 0.6667, 0.1667, 0.1246], ["C", 0.8333, 0.5, 0.1246], ["C", 0.0, 0.8333, 0.1246], ["C", 0.0, 0.3333, 0.1246], ["Si", 0.1667, 0.6667, 0.1662], ["Si", 0.3333, 0.0, 0.1662], ["Si", 0.1667, 0.1667, 0.1662], ["Si", 0.3333, 0.5, 0.1662], ["Si", 0.5, 0.8333, 0.1662], ["Si", 0.5, 0.3333, 0.1662], ["Si", 0.6667, 0.6667, 0.1662], ["Si", 0.8333, 0.0, 0.1662], ["Si", 0.6667, 0.1667, 0.1662], ["Si", 0.8333, 0.5, 0.1662], ["Si", 0.0, 0.8333, 0.1662], ["Si", 0.0, 0.3333, 0.1662], ["C", 1.0, 0.5, 0.1799], ["C", 0.1667, 0.8333, 0.1799], ["C", 0.0, 0.0, 0.1799], ["C", 0.1667, 0.3333, 0.1799], ["C", 0.3333, 0.6667, 0.1799], ["C", 0.3333, 0.1667, 0.1799], ["C", 0.5, 0.5, 0.1799], ["C", 0.6667, 0.8333, 0.1799], ["C", 0.5, 1.0, 0.1799], ["C", 0.6667, 0.3333, 0.1799], ["C", 0.8333, 0.6667, 0.1799], ["C", 0.8333, 0.1667, 0.1799], ["Si", 1.0, 0.5, 0.2215], ["Si", 0.1667, 0.8333, 0.2215], ["Si", 0.0, 0.0, 0.2215], ["Si", 0.1667, 0.3333, 0.2215], ["Si", 0.3333, 0.6667, 0.2215], ["Si", 0.3333, 0.1667, 0.2215], ["Si", 0.5, 0.5, 0.2215], ["Si", 0.6667, 0.8333, 0.2215], ["Si", 0.5, 1.0, 0.2215], ["Si", 0.6667, 0.3333, 0.2215], ["Si", 0.8333, 0.6667, 0.2215], ["Si", 0.8333, 0.1667, 0.2215], ["C", 0.1667, 0.6667, 0.2354], ["C", 0.3333, 0.0, 0.2354], ["C", 0.1667, 0.1667, 0.2354], ["C", 0.3333, 0.5, 0.2354], ["C", 0.5, 0.8333, 0.2354], ["C", 0.5, 0.3333, 0.2354], ["C", 0.6667, 0.6667, 0.2354], ["C", 0.8333, 0.0, 0.2354], ["C", 0.6667, 0.1667, 0.2354], ["C", 0.8333, 0.5, 0.2354], ["C", 0.0, 0.8333, 0.2354], ["C", 0.0, 0.3333, 0.2354], ["H", 0.1667, 0.6667, 0.2589], ["H", 0.3333, 0.0, 0.2589], ["H", 0.1667, 0.1667, 0.2589], ["H", 0.3333, 0.5, 0.2589], ["H", 0.5, 0.8333, 0.2589], ["H", 0.5, 0.3333, 0.2589], ["H", 0.6667, 0.6667, 0.2589], ["H", 0.8333, 0.0, 0.2589], ["H", 0.6667, 0.1667, 0.2589], ["H", 0.8333, 0.5, 0.2589], ["H", 0.0, 0.8333, 0.2589], ["H", 0.0, 0.3333, 0.2589], ["Y", 0.1543, 0.618, 0.6753], ["O", 0.3877, 0.3724, 0.7488], ["Y", 0.3743, 0.4116, 0.7976], ["O", 0.4315, 0.7369, 0.8488], ["O", 0.7581, 0.5729, 0.7454], ["O", 0.0987, 0.5676, 0.8517], ["La", 0.8766, 0.4387, 0.8753], ["O", 0.2989, 0.6545, 0.965], ["O", 0.5097, 0.5175, 0.637], ["O", 0.3195, 0.5951, 0.7103], ["Y", 0.5277, 0.8649, 0.6739], ["Y", 0.9364, 0.8176, 0.7285], ["O", 0.1274, 0.2892, 0.7846], ["O", 0.835, 0.1762, 0.9626], ["La", 0.8249, 0.7874, 0.9281], ["La", 0.9639, 0.0946, 0.6758], ["O", 0.6496, 0.3375, 0.852], ["O", 0.7422, 0.8719, 0.8355], ["O", 0.7251, 0.0639, 0.6882], ["Y", 0.5949, 0.6519, 0.8557], ["O", 0.8775, 0.2674, 0.838], ["Y", 0.989, 0.8523, 0.8642], ["O", 0.8458, 0.6524, 0.9638], ["Y", 0.729, 0.0775, 0.736], ["O", 0.5736, 0.4984, 0.6934], ["O", 0.3329, 0.1728, 0.6388], ["La", 0.5654, 0.6624, 0.7363], ["O", 0.0061, 0.9985, 0.9609], ["O", 0.361, 0.8851, 0.7842], ["O", 0.6538, 0.3251, 0.9612], ["Y", 0.8046, 0.647, 0.7943], ["O", 0.1823, 0.2718, 0.6992], ["O", 0.784, 0.6637, 0.8789], ["O", 0.4578, 0.1242, 0.9041], ["O", 0.105, 0.9675, 0.7642], ["O", 0.576, 0.032, 0.8392], ["O", 0.3387, 0.4287, 0.8464], ["Y", 0.1664, 0.4013, 0.7342], ["O", 0.603, 0.9436, 0.9021], ["O", 0.9861, 0.4954, 0.6401], ["Y", 0.7734, 0.0522, 0.8662], ["O", 0.7667, 0.8035, 0.698], ["O", 0.1482, 0.8087, 0.6398], ["O", 0.4891, 0.6, 0.9032], ["O", 0.7332, 0.0698, 0.7851], ["O", 0.987, 0.9671, 0.6379], ["Y", 0.6436, 0.1417, 0.9322], ["O", 0.8519, 0.4535, 0.7912], ["O", 0.1219, 0.5548, 0.7593], ["O", 0.0963, 0.9785, 0.6982], ["O", 0.4945, 0.0048, 0.6416], ["Y", 0.2299, 0.9634, 0.8039], ["O", 0.0294, 0.6825, 0.7124], ["La", 0.4004, 0.2394, 0.8598], ["Y", 0.5383, 0.8515, 0.8056], ["O", 0.3245, 0.8438, 0.6936], ["O", 0.1756, 0.3384, 0.9643], ["O", 0.173, 0.327, 0.64], ["La", 0.2217, 0.0142, 0.9274], ["Y", 0.3613, 0.3523, 0.6681], ["Y", 0.1224, 0.6529, 0.935], ["La", 0.7822, 0.2913, 0.6705], ["O", 0.7869, 0.8189, 0.7671], ["La", 0.0248, 0.223, 0.9263], ["Y", 0.3086, 0.7638, 0.7414], ["Y", 0.9131, 0.4896, 0.7396], ["O", 0.0433, 0.7809, 0.9085], ["O", 0.6657, 0.8261, 0.6395], ["O", 0.2577, 0.2409, 0.9061], ["O", 0.7151, 0.2766, 0.7277], ["Y", 0.2684, 0.5503, 0.8771], ["O", 0.2423, 0.9777, 0.8555], ["O", 0.6714, 0.371, 0.6384], ["O", 0.172, 0.8363, 0.9649], ["O", 0.0833, 0.4614, 0.9099], ["O", 0.5421, 0.8661, 0.7301], ["O", 0.3954, 0.1842, 0.7016], ["O", 0.4962, 0.9741, 0.9629], ["Y", 0.4136, 0.9171, 0.8732], ["O", 0.9939, 0.8223, 0.817], ["O", 0.8197, 0.2265, 0.8999], ["O", 0.8494, 0.1716, 0.6379], ["La", 0.0705, 0.4588, 0.8077], ["O", 0.9529, 0.105, 0.7376], ["Y", 0.2138, 0.1405, 0.7318], ["Y", 0.9322, 0.0385, 0.7845], ["La", 0.4681, 0.383, 0.9316], ["O", 0.68, 0.8348, 0.9632], ["O", 0.3781, 0.2009, 0.808], ["Y", 0.5644, 0.3571, 0.7276], ["O", 0.5037, 0.5376, 0.9659], ["O", 0.336, 0.675, 0.6416], ["O", 0.6004, 0.552, 0.8136], ["O", 0.999, 0.4067, 0.7025], ["O", 0.305, 0.7473, 0.9067], ["O", 0.9337, 0.9949, 0.8918], ["La", 0.737, 0.662, 0.6598], ["Y", 0.2741, 0.9898, 0.6703], ["O", 0.4179, 0.6381, 0.778], ["Y", 0.688, 0.235, 0.8137], ["Y", 0.4854, 0.762, 0.935], ["O", 0.3429, 0.1783, 0.9644]]}, "definitions": "The barrier for holes is the channel's valence edge less the insulator's, and that for electrons is the insulator's conduction edge less the channel's. By our own rule, the glass's valence edge passes over one filled level for every 20 anions, which in oxides usually puts it 0.2 to 0.7 eV under the highest, and with nitrogen can put it further. Its conduction edge passes over up to as many empty levels that are spread over fewer than ten atoms.", "notes_on_the_results": {"caveats": ["Half or more of this design's stacks partly crystallised, so its mean barriers aren't those of a wholly amorphous insulator."]}, "run_times": ["r²SCAN and HSE06 on the channel's crystal (8 atoms): 8 s on 16 vCPUs (Intel Xeon).", "melt, quench and vibrations of the glass with PET-MAD, 6 runs (100 atoms): 832 to 2,597 s each on 4 vCPUs (AMD EPYC, Intel Xeon).", "r²SCAN relaxation of the glass in the DFT code, 6 runs (100 atoms): 227 to 1,230 s each on 16 vCPUs (AMD EPYC, Intel Xeon).", "levels of the glass in the DFT code, once with HSE06 and twice with dielectric-dependent PBE0, 6 runs (100 atoms): 257 to 432 s each on 16 vCPUs (AMD EPYC, Intel Xeon).", "melt and quench of the insulator on the channel with PET-MAD, 10 runs (270 atoms): 1,008 to 3,319 s each on 16 vCPUs (AMD EPYC).", "r²SCAN relaxation of the stack in the DFT code, 10 runs (366 atoms): 170 to 353 s each on 16 vCPUs (AMD EPYC, Intel Xeon)."]}